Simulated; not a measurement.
{"formula": "AlAsO3", "space_group": "R-3", "property": "Bader charges", "method": {"name": "r²SCAN+rVV10, with Bader's analysis of the density", "program": "our DFT code", "known_error": "In our tests on over 100 crystals, our DFT code's and VASP's mean charges of an element differed by 0.01 e in the median, and by about 0.3 e at most, in perchlorates, where our DFT code's match a calculation with all the electrons."}, "notes": ["A Bader charge is not an oxidation state: in a salt it's usually smaller, and in an alloy it also counts how the atoms share the space.", "Our own script averages the atoms' charges, and gives any maximum of the density on a bond between two like atoms of a non-metal or metalloid to those atoms.", "The remaining notes are on the crystal's structure and ground state.", "The gap in r²SCAN+rVV10 is typically 20 to 30% too narrow, by our tests."], "values": {"mean_charges_e": {"Al": 2.6, "As": 1.82, "O": -1.47}, "mean_basin_volumes_Å3": {"Al": 3.1, "As": 18.0, "O": 13.3}}, "structure": {"cell": {"a": 4.748, "c": 18.953}, "sites": [["Al", "6c", 0, 0, 0.1668], ["As", "6c", 0, 0, 0.4013], ["O", "18f", 0.0004, 0.3375, 0.5548]], "relaxed_in": "r²SCAN+rVV10", "starting_structure": "a calculated one from the Alexandria database"}, "ground_state": {"method": "r²SCAN+rVV10", "program": "our DFT code", "energy_above_hull_meV_per_atom": 1, "magnetic_order": "none"}, "run_times": {"this_property": ["Our DFT code, r²SCAN+rVV10 single point with Bader charges (10 atoms, 320 k-points): 14 s on 4 vCPUs (AMD EPYC)."]}}